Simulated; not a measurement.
{"series": "Permittivity and gap: perovskite SrTiO₃, as a (hkl) film clamped to the lattice of SrVO₃", "what_changes": "the film's plane", "about": "These values are gathered from the members' own records, and the series may have further members that aren't given here. A pair of members is compared in the methods that have both. The methods disagree on it if two put it in opposite orders, each by more than any stated margin, and it's otherwise too close to tell if one is within that margin. Signs are counted likewise. A percentage is null where the mean size is within the margin. Agreement between methods doesn't show that they're right.", "quantities": [{"quantity": "1000 over the static permittivity normal to the film", "methods_and_checks": ["DFT in VASP at 0 K, in small ordered cells, from structures that the learned potential PET-MAD proposed. Each functional has its own relaxations. A ferroelectric cell's permittivity is that of one frozen domain. So a dopant or strain that makes it more polar can lower it here, and yet raise it at room temperature, by bringing the Curie point nearer. No such permittivity has a check against measurements. Of the checks against measurements that bear on such cells, r²SCAN+rVV10 passed 2 and missed 3, as the members' records say. Undoped SrTiO₃ is slightly ferroelectric here in r²SCAN+rVV10 and PBEsol, but not in the LDA, so a change that undoes this can raise its permittivity. The real crystal isn't polar even when cold, because of its ions' quantum motion, which is left out here."], "members": [{"member": "(001)", "note": "By formal charges, its ions' shifts give a polarisation in µC/cm² of 15.8 in r²SCAN+rVV10, 16.8 in PBEsol and 11.5 in the LDA. Its own record lists a doubt.", "r²SCAN+rVV10": 17.9, "PBEsol": 19.4, "LDA": 10.9}, {"member": "(110)", "note": "By formal charges, its ions' shifts give a polarisation in µC/cm² of 3.1 in r²SCAN+rVV10, 7 in PBEsol and 0 in the LDA. Its own record lists a doubt.", "r²SCAN+rVV10": 0.8, "PBEsol": 3.0, "LDA": 2.4}, {"member": "(111)", "note": "Its own record lists a doubt.", "r²SCAN+rVV10": 2.2, "PBEsol": 1.2, "LDA": 4.5}], "agreement": {"margin": 0.4, "all methods": {"on_each_member's_sign": {"agree": 3, "disagree": 0}, "on_each_pair's_order": {"agree": 2, "disagree": 1}}, "PBEsol against r²SCAN+rVV10": {"on_each_member's_sign": {"agree": 3, "disagree": 0}, "on_each_pair's_order": {"agree": 2, "disagree": 1}, "mean_difference": 0.9, "mean_absolute_difference_as_percent_of_the_mean_size": 22.5, "mean_absolute_difference_in_changes_between_members_as_percent_of_their_mean_size": 18.7}, "LDA against r²SCAN+rVV10": {"on_each_member's_sign": {"agree": 3, "disagree": 0}, "on_each_pair's_order": {"agree": 3, "disagree": 0}, "mean_difference": -1.03, "mean_absolute_difference_as_percent_of_the_mean_size": 52.2, "mean_absolute_difference_in_changes_between_members_as_percent_of_their_mean_size": 54.4}}}, {"quantity": "1000 over the mean static permittivity", "methods_and_checks": ["DFT in VASP at 0 K, in small ordered cells, from structures that the learned potential PET-MAD proposed. Each functional has its own relaxations. A ferroelectric cell's permittivity is that of one frozen domain. So a dopant or strain that makes it more polar can lower it here, and yet raise it at room temperature, by bringing the Curie point nearer. No such permittivity has a check against measurements. Of the checks against measurements that bear on such cells, r²SCAN+rVV10 passed 2 and missed 3, as the members' records say. Undoped SrTiO₃ is slightly ferroelectric here in r²SCAN+rVV10 and PBEsol, but not in the LDA, so a change that undoes this can raise its permittivity. The real crystal isn't polar even when cold, because of its ions' quantum motion, which is left out here."], "members": [{"member": "(001)", "note": "By formal charges, its ions' shifts give a polarisation in µC/cm² of 15.8 in r²SCAN+rVV10, 16.8 in PBEsol and 11.5 in the LDA. Its own record lists a doubt.", "r²SCAN+rVV10": 11.5, "PBEsol": 10.3, "LDA": 10.5}, {"member": "(110)", "note": "By formal charges, its ions' shifts give a polarisation in µC/cm² of 3.1 in r²SCAN+rVV10, 7 in PBEsol and 0 in the LDA. Its own record lists a doubt.", "r²SCAN+rVV10": 1.6, "PBEsol": 3.2, "LDA": 3.2}, {"member": "(111)", "note": "Its own record lists a doubt.", "r²SCAN+rVV10": 3.4, "PBEsol": 2.0, "LDA": 5.3}], "agreement": {"margin": 0.4, "all methods": {"on_each_member's_sign": {"agree": 3, "disagree": 0}, "on_each_pair's_order": {"agree": 2, "disagree": 1}}, "PBEsol against r²SCAN+rVV10": {"on_each_member's_sign": {"agree": 3, "disagree": 0}, "on_each_pair's_order": {"agree": 2, "disagree": 1}, "mean_difference": -0.333, "mean_absolute_difference_as_percent_of_the_mean_size": 25.5, "mean_absolute_difference_in_changes_between_members_as_percent_of_their_mean_size": 30.3}, "LDA against r²SCAN+rVV10": {"on_each_member's_sign": {"agree": 3, "disagree": 0}, "on_each_pair's_order": {"agree": 3, "disagree": 0}, "mean_difference": 0.833, "mean_absolute_difference_as_percent_of_the_mean_size": 27.3, "mean_absolute_difference_in_changes_between_members_as_percent_of_their_mean_size": 29.3}}}, {"quantity": "the permittivity between fields of ±1 MV/cm normal to the film", "methods_and_checks": ["DFT in VASP at 0 K, in small ordered cells, from structures that the learned potential PET-MAD proposed. Each functional has its own relaxations. Of the checks against measurements that bear on such cells, r²SCAN+rVV10 passed none and missed 1, as the members' records say."], "members": [{"member": "(001)", "note": "The field switches it in the LDA. Its own record lists a doubt.", "r²SCAN+rVV10": 61.6, "PBEsol": 54.8, "LDA": 271.0}, {"member": "(110)", "note": "The field switches it in r²SCAN+rVV10 and PBEsol. Its own record lists a doubt.", "r²SCAN+rVV10": 248.0, "PBEsol": 267.0, "LDA": 200.0}, {"member": "(111)", "note": "Its own record lists a doubt.", "r²SCAN+rVV10": 223.0, "PBEsol": 248.0, "LDA": 176.0}], "agreement": {"margin": 6.0, "all methods": {"on_each_member's_sign": {"agree": 3, "disagree": 0}, "on_each_pair's_order": {"agree": 1, "disagree": 2}}, "PBEsol against r²SCAN+rVV10": {"on_each_member's_sign": {"agree": 3, "disagree": 0}, "on_each_pair's_order": {"agree": 3, "disagree": 0}, "mean_difference": 12.4, "mean_absolute_difference_as_percent_of_the_mean_size": 9.5, "mean_absolute_difference_in_changes_between_members_as_percent_of_their_mean_size": 17.1}, "LDA against r²SCAN+rVV10": {"on_each_member's_sign": {"agree": 3, "disagree": 0}, "on_each_pair's_order": {"agree": 1, "disagree": 2}, "mean_difference": 38.1, "mean_absolute_difference_as_percent_of_the_mean_size": 57.2, "mean_absolute_difference_in_changes_between_members_as_percent_of_their_mean_size": 138.1}}}, {"quantity": "the gap, in eV", "methods_and_checks": ["DFT in VASP at 0 K, in small ordered cells, from structures that the learned potential PET-MAD proposed. Each functional has its own relaxations, but for the hybrids and any G₀W₀, which are on the r²SCAN+rVV10 structures. Of the checks against measurements that bear on such cells, HSE06 passed 1 and missed none, as the members' records say."], "members": [{"member": "(001)", "note": "Its own record lists a doubt.", "r²SCAN+rVV10": 2.56, "PBEsol": 2.19, "LDA": 2.22, "HSE06": 3.71, "dielectric-dependent hybrid": 3.67}, {"member": "(110)", "note": "Its own record lists a doubt.", "r²SCAN+rVV10": 2.39, "PBEsol": 2.05, "LDA": 2.03, "HSE06": 3.5, "dielectric-dependent hybrid": 3.41}, {"member": "(111)", "note": "Its own record lists a doubt.", "r²SCAN+rVV10": 2.38, "PBEsol": 1.98, "LDA": 2.0, "HSE06": 3.49, "dielectric-dependent hybrid": 3.4}], "agreement": {"margin": 0.02, "all methods": {"on_each_member's_sign": {"agree": 3, "disagree": 0}, "on_each_pair's_order": {"agree": 2, "disagree": 0, "too_close_to_tell": 1}}, "PBEsol against r²SCAN+rVV10": {"on_each_member's_sign": {"agree": 3, "disagree": 0}, "on_each_pair's_order": {"agree": 2, "disagree": 0, "too_close_to_tell": 1}, "mean_difference": -0.37, "mean_absolute_difference_as_percent_of_the_mean_size": 15.1, "mean_absolute_difference_in_changes_between_members_as_percent_of_their_mean_size": 33.3}, "LDA against r²SCAN+rVV10": {"on_each_member's_sign": {"agree": 3, "disagree": 0}, "on_each_pair's_order": {"agree": 2, "disagree": 0, "too_close_to_tell": 1}, "mean_difference": -0.36, "mean_absolute_difference_as_percent_of_the_mean_size": 14.7, "mean_absolute_difference_in_changes_between_members_as_percent_of_their_mean_size": 22.2}, "HSE06 against r²SCAN+rVV10": {"on_each_member's_sign": {"agree": 3, "disagree": 0}, "on_each_pair's_order": {"agree": 2, "disagree": 0, "too_close_to_tell": 1}, "mean_difference": 1.12, "mean_absolute_difference_as_percent_of_the_mean_size": 46.0, "mean_absolute_difference_in_changes_between_members_as_percent_of_their_mean_size": 22.2}, "dielectric-dependent hybrid against r²SCAN+rVV10": {"on_each_member's_sign": {"agree": 3, "disagree": 0}, "on_each_pair's_order": {"agree": 2, "disagree": 0, "too_close_to_tell": 1}, "mean_difference": 1.05, "mean_absolute_difference_as_percent_of_the_mean_size": 43.0, "mean_absolute_difference_in_changes_between_members_as_percent_of_their_mean_size": 50.0}}}]}